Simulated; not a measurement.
{"formula": "ZnGa2Se4", "space_group": "P-42m", "property": "Seebeck coefficient against doping and temperature", "of": {"carriers": "electrons"}, "method": {"name": "Boltzmann equation at a constant relaxation time, on HSE06's bands with spin–orbit coupling, as our own script fitted them to its levels and r²SCAN's", "program": "The DFT code and BoltzTraP2 26.3.1", "known_error": "In our only tests with gaps over 1 eV in r²SCAN, on three oxides and TiCoSb, whose gaps reach 2.2 eV, it fell short of all 14 measured coefficients, typically by a third."}, "notes": ["BoltzTraP2 interpolated the bands from 187 k-points that symmetry leaves distinct, and misses further points near the edges by about 1 meV.", "Each mass is that of one parabolic band with as many electrons and the same conductivity or Seebeck coefficient.", "The values without an axis are for grains of all orientations side by side.", "While one sign of carrier conducts, the coefficient depends on how the relaxation time changes with energy, and not on its length. The second set of values has scattering in proportion to the density of states, which in doped crystals missed measurements by more, nearly always falling short, and sometimes had the wrong sign.", "Doping only moves the Fermi level in the static crystal's bands, which is crude at 10²¹ per cm³. Phonon drag and polarons are left out, and whether the crystal can be so doped or so heated isn't calculated.", "The remaining notes are on the crystal's structure and ground state.", "The gap in r²SCAN is typically 20 to 30% too narrow, by our tests."], "caution": "Some of these results are doubtful; see the notes after them.", "values": {"net_doping_per_cm3": [1e+18, 1e+19, 1e+20, 1e+21], "seebeck_coefficient_microvolt_per_K": {"300 K": [-265, -102, -50, null], "600 K": [-362, -182, -94, null], "900 K": [-440, -254, -135, null]}, "seebeck_coefficient_with_scattering_by_density_of_states_microvolt_per_K": {"300 K": [-215, -64, 9, null], "600 K": [-299, -118, -1, null], "900 K": [-352, -163, -24, null]}, "seebeck_coefficient_by_axis_microvolt_per_K": {"a": {"300 K": [-266, -102, -50, null], "600 K": [-363, -182, -94, null], "900 K": [-440, -255, -136, null]}, "c": {"300 K": [-265, -101, -50, null], "600 K": [-361, -181, -93, null], "900 K": [-438, -253, -133, null]}}, "conductivity_over_relaxation_time_1e18_per_ohm_m_s": {"300 K": [0.16, 1.5, 11, null], "600 K": [0.15, 1.4, 11, null], "900 K": [0.13, 1.3, 11, null]}, "conductivity_over_relaxation_time_by_axis_1e18_per_ohm_m_s": {"a": {"300 K": [0.16, 1.5, 12, null], "600 K": [0.15, 1.4, 11, null], "900 K": [0.14, 1.3, 11, null]}, "c": {"300 K": [0.15, 1.4, 11, null], "600 K": [0.14, 1.3, 10, null], "900 K": [0.13, 1.2, 9.9, null]}}, "fermi_level_above_the_conduction_band_bottom_eV": {"300 K": [-0.01, 0.09, 0.34, null], "600 K": [-0.08, 0.06, 0.32, null], "900 K": [-0.19, 0.01, 0.29, null]}, "conductivity_mass_in_electron_masses": {"300 K": [0.18, 0.19, 0.25, null], "600 K": [0.19, 0.2, 0.26, null], "900 K": [0.21, 0.22, 0.27, null]}, "seebeck_mass_in_electron_masses": {"300 K": [0.17, 0.17, 0.36, null], "600 K": [0.18, 0.19, 0.36, null], "900 K": [0.22, 0.23, 0.38, null]}, "highest_power_factor_over_relaxation_time_1e10_W_per_m_K2_s": {"300 K": 3.4, "600 K": 13, "900 K": 26}, "doping_at_that_power_factor_per_cm3": {"300 K": 2e+20, "600 K": 3e+20, "900 K": 4e+20}, "seebeck_coefficient_at_that_power_factor_microvolt_per_K": {"300 K": -40, "600 K": -66, "900 K": -92}, "with_a_coefficient_of_at_least_100_microvolt_per_K": {"highest_power_factor_over_relaxation_time_1e10_W_per_m_K2_s": {"300 K": 1.6, "600 K": 7.9, "900 K": 25}, "doping_at_that_power_factor_per_cm3": {"300 K": 6e+18, "600 K": 7e+19, "900 K": 3e+20}, "seebeck_coefficient_at_that_power_factor_microvolt_per_K": {"300 K": -136, "600 K": -100, "900 K": -101}}, "gap_of_these_bands_eV": 2.04}, "structure": {"cell": {"a": 5.463, "c": 5.635}, "sites": [["Zn", "1a", 0, 0, 0], ["Ga", "2f", 0.5, 0, 0.5], ["Se", "4n", 0.2659, 0.2659, 0.2394]], "relaxed_in": "r²SCAN", "starting_structure": "a calculated one from the Alexandria database"}, "ground_state": {"method": "r²SCAN", "program": "dft", "energy_above_hull_meV_per_atom": 9, "magnetic_order": "none"}, "notes_on_the_results": {"notes": ["The bands are r²SCAN's, corrected by a fit to HSE06's own levels at 37 k-points. Near the edges the fit misses a point that is left out of it by about 2 meV, on average.", "The bands have a gap of 2.04 eV, against a gap of 1.57 eV in r²SCAN with spin–orbit coupling.", "Within 0.3 eV of their bottom, the conduction bands have minima at Γ (one valley) and at A (one valley, 0.28 eV higher). Valleys with a barrier of under 15 meV between them count as one.", "A null Seebeck coefficient at one doping is where the Fermi level would lie over 0.5 eV beyond the gap, which wasn't calculated.", "The highest power factor is sought among the dopings of 10¹⁷ to 10²¹ per cm³ that give the coefficient the carriers' own sign, and leave the Fermi level within 0.5 eV of the gap. At 600 and 900 K it is still rising at one of those limits. At 300, 600 and 900 K its coefficient is under 100 μV/K in size, so the carriers' own conduction of heat would leave a poor thermoelectric.", "The remaining notes are on the crystal's structure and ground state.", "The crystal lies 9 meV per atom above another structure of this formula, one from the Materials Project in space group I-4."]}, "run_times": {"this_property": ["r²SCAN+SOC single point with band energies, 3 runs (7 atoms, 54 k-points): from 19 s (bands at 36 k-points) to 47 s (bands at 68 k-points) on 16 vCPUs (Intel Xeon), summing to 97 s.", "r²SCAN+SOC single point with band energies, 2 runs (7 atoms, 54 k-points): 12 s (bands at 3 k-points) and 13 s (bands at 6 k-points) on 4 vCPUs (AMD EPYC).", "Gaussian-process model of a hybrid's correction to the bands, 3 runs: 1 to 2 s each on 4 vCPUs (AMD EPYC), summing to 5 s.", "HSE06+SOC single point with band energies, 2 runs (7 atoms, 3×3×3 k-mesh, light settings): 3.1 min (bands at 13 k-points) and 3.2 min (bands at 18 k-points) on 16 vCPUs (Intel Xeon).", "BoltzTraP2, band interpolation and Boltzmann transport (7 atoms, 12 bands, 187 irreducible k-points): 11 s on 4 vCPUs (AMD EPYC).", "BoltzTraP2, band interpolation and search for valleys (7 atoms, 12 bands, 187 irreducible k-points): 12 s on 4 vCPUs (AMD EPYC).", "Together these used 2.2 vCPU-hours."]}}